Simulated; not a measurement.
{"formula": "SiAs2", "space_group": "Pa-3", "property": "surface energy and work function", "of": {"face": "(1 0 0)", "termination": "As, with Si at 0.69 Å beneath it as cut"}, "method": {"name": "r²SCAN on a slab", "program": "dft", "known_error": "In our r²SCAN tests, work functions were 0.2 eV too low on average and up to 0.7 (37 faces of 16 crystals), and five elements' mean surface energies within 21% of measurement; compounds' are untested."}, "notes": ["The surface stress is rough: in our test on one face of a metal, it went from 0.8 to 1.9 N/m with the mesh and the thickness.", "The cut breaks 10.9 Si–As (2.53 Å) bonds per nm², for the two new faces together.", "The slab is bare and stoichiometric. A learned potential (PET-OMat) chose its cut and starting positions, from which r²SCAN relaxed it. A reconstruction may have been missed, and no other thickness was tried.", "The remaining notes are on the crystal's structure and ground state.", "A real form can lie above another if it is made at high pressure or temperature. DFT can also misrank two forms, as r²SCAN puts rutile above anatase, and hcp Co above bcc."], "caution": "Some of these results are doubtful; see the notes after them.", "structure": {"cell": {"a": 6.055}, "sites": [["Si", "4a", 0, 0, 0], ["As", "8c", 0.3853, 0.3853, 0.3853]], "relaxed_in": "r²SCAN", "starting_structure": "a calculated one from the Materials Project", "slab": {"atoms": 24, "thickness_A": 12.1, "surface_cell": {"a": 6.05, "b": 6.05, "gamma": 90.0}}}, "values": {"surface_energy_J_per_m2": 0.37, "work_function_eV": 4.82, "tensile_surface_stress_averaged_over_directions_N_per_m": 1.5, "outer_atoms_move_out_from_slab_middle_A": {"As": 0.17}}, "ground_state": {"method": "r²SCAN", "program": "dft", "energy_above_hull_meV_per_atom": 146, "magnetic_order": "none"}, "notes_on_the_results": {"notes": ["The atoms of so soft a crystal can stay where the learned potential left them, with forces under the limit, so the outer atoms' moves are unsure.", "The remaining notes are on the crystal's structure and ground state.", "The crystal lies 146 meV per atom above another structure of this formula, one from the Materials Project in space group Pbam, whose strongest bonds, judged by their lengths, form layers."]}, "run_times": {"this_property": ["The learned potential PET-OMat, first guess at the structure, which DFT may not use (12 atoms): 12 s on 4 vCPUs (Intel Xeon).", "The learned potential PET-OMat, screening and relaxations of candidate slabs, 3 runs (at most 112 atoms): from 72 s (1 face) to 2.3 min (8 faces) on 16 vCPUs (AMD EPYC), summing to 5.3 min.", "r²SCAN relaxation in a fixed cell, 4 runs (cell with vacuum): from 36 s (24 atoms, 36 k-points, 5 steps) to 82 s (48 atoms, 18 k-points, 6 steps) on 16 vCPUs (AMD EPYC), summing to 4.6 min.", "r²SCAN single point, 5 runs: from 26 s (12 atoms, 1,008 k-points) to 79 s (48 atoms, 36 k-points, cell with vacuum) on 16 vCPUs (AMD EPYC), summing to 4.2 min.", "r²SCAN single point, 2 runs (12 atoms): 31 s (891 k-points) and 48 s (864 k-points) on 4 vCPUs (AMD EPYC).", "Together these used 3.9 vCPU-hours.", "These runs were for 4 cuts of its faces together."]}}